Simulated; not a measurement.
{"formula": "Cu3Ge", "space_group": "Pmmn", "property": "shifts of the vibrations at Γ with pressure", "method": {"name": "harmonic modes at Γ, from force constants by perturbation theory in r²SCAN, in cells with 2% less and more volume, with the shape and atoms relaxed", "program": "The DFT code, with our own scripts for the modes and their slopes", "known_error": "In our only test on a metal, Sb, the slope was nearly twice the measured one, while in 14 insulators without moments, half of 62 measured slopes, all under 10 cm⁻¹ per GPa, were met within 0.4."}, "notes": ["A Grüneisen parameter is −d ln ν/d ln V, and a slope is that times the frequency over the bulk modulus, both at zero pressure and 0 K.", "In our tests, two codes' Grüneisen parameters differed by up to 0.15 for lines above 170 cm⁻¹, and mostly by up to 0.4 for those from 90 to 150, and none under 90 was compared. For a line near 90 cm⁻¹ that pressure softens fast, they were −5.9 and −4.4.", "The k-points can move a metal's low modes far: in our tests a denser mesh raised one by half in one metal, and made a large imaginary one real in another."], "structure": {"origin_choice": 2, "cell": {"a": 4.166, "b": 5.251, "c": 4.522}, "sites": [["Cu", "2a", 0.25, 0.25, 0.1644], ["Cu", "4e", 0.25, 0.0013, 0.6639], ["Ge", "2b", 0.25, 0.75, 0.1757]], "relaxed_in": "r²SCAN", "starting_structure": "a calculated one from the Materials Project"}, "values": {"highest_mode_slope_cm-1_per_GPa": 3.9, "highest_mode_gruneisen_parameter": 2.28, "least_gruneisen_parameter_of_modes_from_50_cm-1": 1.9, "modes": [{"frequency_cm-1": 103, "symmetry": "B3g", "allowed_in": "Raman", "gruneisen_parameter": 2.3, "slope_cm-1_per_GPa": 1.6, "kinetic_energy_and_motion": "Cu 98%"}, {"frequency_cm-1": 117, "symmetry": "Ag", "allowed_in": "Raman", "gruneisen_parameter": 2.0, "slope_cm-1_per_GPa": 1.6, "kinetic_energy_and_motion": "Cu 96%"}, {"frequency_cm-1": 125, "symmetry": "Ag", "allowed_in": "Raman", "gruneisen_parameter": 2.4, "slope_cm-1_per_GPa": 2.0, "kinetic_energy_and_motion": "Ge 70%, Cu 30%"}, {"frequency_cm-1": 132, "symmetry": "B2g", "allowed_in": "Raman", "gruneisen_parameter": 1.9, "slope_cm-1_per_GPa": 1.7, "kinetic_energy_and_motion": "Ge 71%, Cu 29%"}, {"frequency_cm-1": 150, "symmetry": "B3g", "allowed_in": "Raman", "gruneisen_parameter": 2.3, "slope_cm-1_per_GPa": 2.4, "kinetic_energy_and_motion": "Cu 93%"}, {"frequency_cm-1": 174, "symmetry": "Ag", "allowed_in": "Raman", "gruneisen_parameter": 2.87, "slope_cm-1_per_GPa": 3.5, "kinetic_energy_and_motion": "Cu 96%"}, {"frequency_cm-1": 185, "symmetry": "B1g", "allowed_in": "Raman", "gruneisen_parameter": 2.22, "slope_cm-1_per_GPa": 2.9, "kinetic_energy_and_motion": "Cu 100%"}, {"frequency_cm-1": 199, "symmetry": "B3g", "allowed_in": "Raman", "gruneisen_parameter": 2.52, "slope_cm-1_per_GPa": 3.5, "kinetic_energy_and_motion": "Ge 64%, Cu 36%; stretches Cu–Ge"}, {"frequency_cm-1": 213, "symmetry": "Ag", "allowed_in": "Raman", "gruneisen_parameter": 2.64, "slope_cm-1_per_GPa": 3.9, "kinetic_energy_and_motion": "Cu 78%, Ge 22%; stretches Cu–Ge"}, {"frequency_cm-1": 243, "symmetry": "B2g", "allowed_in": "Raman", "gruneisen_parameter": 2.28, "slope_cm-1_per_GPa": 3.9, "kinetic_energy_and_motion": "Cu 71%, Ge 29%; stretches Cu–Ge"}], "other_modes_as_cm-1_and_gruneisen_parameter": [[111, 3.2], [113, 2.6], [118, 2.3], [122, 2.1], [139, 2.8], [146, 2.7], [168, 2.7], [182, 2.44], [183, 2.84], [186, 2.17], [200, 2.48]], "bulk_modulus_GPa": 144, "percent_change_of_axes_for_1_percent_of_volume": {"a": 0.29, "b": 0.36, "c": 0.35}}, "ground_state": {"method": "r²SCAN", "program": "dft", "energy_above_hull_meV_per_atom": 15, "magnetic_order": "none"}, "notes_on_the_results": {"notes": ["A separate calculation of its harmonic spectrum, by frozen waves, found no imaginary mode at its own wavevectors."]}, "run_times": {"this_property": ["r²SCAN relaxation in a fixed cell, 8 runs (8 atoms, 882 k-points): from 15 s (2 steps) to 37 s (3 steps) on 16 vCPUs, summing to 3.3 min.", "r²SCAN DFPT Γ-point phonons with their ground state, 3 runs (8 atoms, 882 k-points): 6.8 to 13 min each on 16 vCPUs (AMD EPYC), summing to 27 min.", "Together these used 8.1 vCPU-hours."]}}